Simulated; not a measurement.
{"material": "Pm-3m LaMg(110) on Cmcm V₂B₃(111)", "family": "joints between two conductors", "design": {"substrate": "V2B3", "film": "LaMg", "fit": 1}, "method": "One abrupt interface between two stoichiometric slabs in vacuum, at 0 K, with the film strained to the substrate. Indices are on the axes of each space group's standard setting. Each crystal was relaxed beforehand in r²SCAN+rVV10 in VASP. The learned potential PET-MAD ranked its faces and endings, and with D3 chose the arrangement, and but for magnetic metals and some other magnets set the film's thinning and inner displacements and each slab's far face, which DFT holds as they are. r²SCAN+rVV10 in our DFT code (PAW, 480 eV, dipole correction) relaxed up to 6 Å on each side of the interface, and the same atoms of each slab alone, for up to three pairs of endings. The values are those of the pair with the highest work of separation less the cost of its two cuts, which is the potential's less what the bare slabs gain in DFT.", "check_against_measurements": {"summary": "The works were compared with published values for 30 pairs. The 6 pairs of solid elements, whose values rest on estimated surface energies, were 0.27 J/m² off (root mean square), but the 24 of a metal on a carbide, nitride or boride, mostly measured as liquid drops and then raised by 28% (the median by which the solid metals' calculated surface energies exceed their liquids' measured surface tensions), were 1.3 J/m² too high on average, and their differences hardly beat predicting none (1.15 against 1.26 J/m²). The work functions of 41 faces, nearly all of elements, were 0.31 eV off, and 0.11 eV too low on average. Works between other compounds, and the distance, are unchecked. About a fifth of the library was added after this comparison: most of its magnets, ordered alloys and semimetals, every crystal of over 24 atoms, and those with Pr, Nd or a noble gas.", "properties": {"work of separation": {"bar": "missed, with an error in a change of 1.18 J/m², against a bar of 0.45 and 1.44 for predicting no change", "least_change_taken_as_resolved": "1.45 J/m²"}, "contact potential": {"bar": "missed, with an error in a change of 0.41 eV, against a bar of 0.30 and 0.82 for predicting no change", "least_change_taken_as_resolved": "0.45 eV"}}}, "warnings": ["Nothing tests how far the two crystals would react in time, or whether this interface could be grown. Other faces, endings or oxygen contents can give very different values."], "caution": "Some of these results are doubtful; see the notes after them.", "substrate": {"formula": "V2B3", "space_group": "Cmcm", "lattice_lengths_A": [3.02, 18.328, 2.968], "face": "(111)", "cells_in_the_ending": 1, "outer_planes_before_relaxing": "V₂B, B at 0.3 Å, VB₂ at 0.8 Å, VB₂ at 1.6 Å", "on_the_relaxed_bare_face": "each element's outermost atom lies at a depth of 0.0 Å for B and 0.1 Å for V", "bare_work_function_eV": 4.83}, "film": {"formula": "LaMg", "space_group": "Pm-3m", "lattice_lengths_A": [3.963, 3.963, 3.963], "face": "(110)", "cells_in_the_ending": 1, "outer_planes_before_relaxing": "LaMg, LaMg at 2.8 Å", "on_the_relaxed_bare_face": "each element's outermost atom lies at a depth of 0.0 Å for Mg and 0.1 Å for La", "note": "The lattice lengths are the unstrained crystal's, and the bare levels the strained film's.", "bare_work_function_eV": 3.37}, "fit": "7 cells of LaMg(110) on 4 of V₂B₃(111), with [2-2-1] along [31-4], in 156.3 Å² and 270 atoms; the film is strained by +1.1% and −0.6% in the plane and −0.4% along its normal", "values": {"work_of_separation_J_per_m2": 2.9, "shortest_distance_across_A": 2.27, "contact_potential_eV": -1.46}, "standard_errors": {}, "definitions": {"work_of_separation_J_per_m2": "The energy to part the interface into two relaxed slabs, with the film still strained.", "shortest_distance_across_A": "The shortest distance between an atom of the substrate and one of the film.", "contact_potential_eV": "The film's work function less the substrate's, on the bare faces that join."}, "search": ["the learned potential PET-MAD, with D3's dispersion, relaxed 30 placings of 3 pairs of endings, and has a work of separation of 3.07 J/m² for this one", "V₂B₃ ends, before relaxing and in one cell of its face, in V₂B, B at 0.3 Å, VB₂ at 0.8 Å, VB₂ at 1.6 Å", "LaMg ends, before relaxing and in one cell of its face, in LaMg, LaMg at 2.8 Å"], "other_endings": ["in the same DFT with V₂B₃ ending in VB₂, V₂B at 0.7 Å, B at 0.9 Å, VB₂ at 1.4 Å, which ranks 0.10 J/m² behind: contact potential −1.40 eV and work of separation 2.79 J/m², with a bare work function of 4.77 eV for V₂B₃ and Mg–B nearest across (its joined cell's furthest atom, of La, moved 1.34 Å; less sure, for a rearranged joined cell)", "in the same DFT with V₂B₃ ending in VB₂, VB₂ at 0.9 Å, V₂B at 1.5 Å, B at 1.7 Å, which ranks 0.30 J/m² behind: contact potential −1.30 eV and work of separation 2.59 J/m², with a bare work function of 4.67 eV for V₂B₃ and Mg–B nearest across (its joined cell's furthest atom, of Mg, moved 1.23 Å; less sure, for a rearranged joined cell)"], "bonding": "shortest distance across 2.27 Å (Mg–B, the film's atom first); contacts within 1.17 times their covalent radii and 0.7 Å of both atoms' shortest: Mg–B 6.4 per nm² at 2.27–2.63 Å, La–B 11.5 per nm² at 2.64–3.21 Å, La–V 9.0 per nm² at 2.66–3.48 Å, Mg–V 5.8 per nm² at 2.73–3.04 Å", "structure": {"cell_A": [[7.392, 9.225, 0.0], [-9.546, 9.225, 0.0], [0.0, 0.0, 36.0]], "symbols": "B V B B V B B V V B B V B B V B B V V B B V B B V B B V V B B V B B V B B V V B B V B B V B B V V B B V B B V B B V V B B V B B V B B V V B B V B B V B B V V B B V B B V B B V V B B V B B V B B V V B B V B B V B B V V B B V B B V B B V V B B V B B V B B V V B B V B B V B B V V B B V B B V B B V V B B V B B V B B V V B B V B B V B B V V B B V B B V B B V V B B V B B V B B V V B B V B B V B B V V B La Mg La Mg La Mg La Mg La Mg La Mg La Mg La Mg La Mg La Mg La Mg La Mg La Mg La Mg La Mg La Mg La Mg La Mg La Mg La Mg La Mg La Mg La Mg La Mg La Mg La Mg La Mg La Mg La Mg La Mg La Mg La Mg La Mg La Mg La Mg", "substrate_atoms": 200, "positions_from_the_learned_potential_A": [[-4.96, 10.96, 6.55], [-2.93, 11.76, 6.79], [-4.97, 12.6, 6.75], [-2.86, 17.45, 7.3], [4.5, 9.15, 7.48], [-1.85, 9.9, 7.25], [-1.82, 13.49, 7.74], [-3.95, 14.08, 7.98], [3.47, 6.54, 8.17], [5.59, 7.19, 8.07], [-2.81, 10.68, 8.63], [-4.95, 11.53, 8.77], [-2.82, 12.41, 8.82], [4.6, 7.98, 9.35], [6.71, 8.86, 9.5], [-3.87, 9.7, 9.57], [-3.87, 13.21, 9.97], [-1.75, 13.88, 10.04], [-3.87, 15.5, 10.22], [3.55, 6.95, 10.3], [-4.9, 10.44, 10.73], [-2.78, 11.29, 10.83], [-4.91, 12.16, 10.92], [-2.78, 16.97, 11.47], [4.64, 8.61, 11.56], [-1.71, 9.46, 11.66], [-1.71, 12.97, 12.06], [-3.82, 13.63, 12.13], [3.6, 6.03, 12.31], [-3.83, 15.92, 12.38], [-2.74, 10.2, 12.83], [-4.86, 11.05, 12.91], [-2.73, 11.9, 13.01], [4.68, 7.51, 13.54], [-2.75, 17.59, 13.66], [4.68, 9.22, 13.77], [-3.8, 12.69, 14.14], [-1.66, 13.37, 14.24], [-3.79, 15.0, 14.38], [3.62, 6.47, 14.47], [-4.81, 9.95, 15.02], [-2.68, 10.82, 14.97], [-4.84, 11.66, 15.16], [-2.72, 16.48, 15.74], [4.71, 8.04, 15.65], [6.77, 8.96, 15.95], [-1.61, 12.49, 16.34], [-3.73, 13.13, 16.21], [3.71, 5.58, 16.42], [-3.75, 15.32, 16.53], [0.35, 1.73, 6.55], [-7.16, 11.76, 6.79], [0.34, 3.37, 6.75], [2.45, 8.23, 7.3], [0.26, 9.15, 7.48], [-6.08, 9.9, 7.25], [-6.06, 13.49, 7.74], [1.37, 4.86, 7.98], [-0.76, 6.54, 8.17], [1.36, 7.19, 8.07], [-7.05, 10.68, 8.63], [0.37, 2.31, 8.77], [2.49, 3.18, 8.82], [0.36, 7.98, 9.35], [2.48, 8.86, 9.5], [-8.11, 9.7, 9.57], [1.44, 3.98, 9.97], [3.56, 4.66, 10.04], [1.44, 6.28, 10.22], [-0.68, 6.95, 10.3], [0.41, 1.22, 10.73], [-7.02, 11.29, 10.83], [0.41, 2.93, 10.92], [2.53, 7.75, 11.47], [0.41, 8.61, 11.56], [-5.94, 9.46, 11.66], [-5.95, 12.96, 12.05], [1.48, 4.41, 12.13], [-0.63, 6.03, 12.32], [1.48, 6.7, 12.39], [-6.98, 10.19, 12.82], [0.45, 1.81, 12.91], [-6.98, 11.91, 12.99], [0.45, 7.52, 13.55], [2.57, 8.38, 13.66], [0.45, 9.23, 13.78], [1.51, 3.46, 14.14], [-5.9, 13.39, 14.2], [1.53, 5.79, 14.4], [-0.61, 6.48, 14.48], [0.5, 0.68, 15.01], [-6.93, 10.82, 14.93], [0.5, 2.39, 15.19], [2.59, 7.29, 15.73], [0.51, 8.06, 15.65], [2.57, 9.01, 15.94], [-5.92, 12.58, 16.23], [1.55, 3.97, 16.21], [-0.53, 5.49, 16.37], [1.54, 6.17, 16.59], [-0.73, 10.96, 6.55], [1.31, 11.76, 6.79], [-0.74, 12.6, 6.75], [-6.02, 8.23, 7.3], [-8.21, 9.15, 7.48], [2.39, 9.9, 7.25], [2.41, 13.49, 7.74], [0.29, 14.08, 7.98], [-1.84, 15.77, 8.17], [-7.11, 7.19, 8.07], [1.42, 10.68, 8.63], [-0.71, 11.53, 8.77], [1.42, 12.41, 8.82], [-8.11, 7.98, 9.35], [-5.99, 8.86, 9.5], [0.36, 9.7, 9.57], [0.36, 13.21, 9.97], [2.48, 13.88, 10.04], [0.36, 15.5, 10.22], [-1.76, 16.17, 10.3], [-0.67, 10.44, 10.73], [1.45, 11.29, 10.83], [-0.67, 12.16, 10.92], [-5.94, 7.75, 11.47], [-8.06, 8.61, 11.56], [2.53, 9.46, 11.66], [2.53, 12.97, 12.06], [0.41, 13.63, 12.14], [-1.71, 15.25, 12.31], [0.41, 15.93, 12.39], [1.5, 10.2, 12.82], [-0.62, 11.05, 12.92], [1.5, 11.91, 13.01], [-0.63, 16.73, 13.55], [-5.9, 8.39, 13.67], [-8.03, 9.21, 13.77], [0.45, 12.7, 14.15], [2.59, 13.38, 14.25], [0.45, 15.02, 14.4], [-1.69, 15.69, 14.47], [-0.53, 9.95, 15.05], [1.59, 10.83, 14.94], [-0.55, 11.66, 15.22], [-5.86, 7.31, 15.75], [-7.98, 8.04, 15.65], [-5.92, 9.02, 15.96], [2.62, 12.48, 16.34], [0.54, 13.24, 16.22], [-1.61, 14.77, 16.41], [0.47, 15.45, 16.55], [3.51, 10.96, 6.55], [-1.85, 2.53, 6.79], [3.5, 12.6, 6.75], [-1.78, 8.23, 7.3], [-3.97, 9.15, 7.48], [6.62, 9.9, 7.25], [-0.75, 4.26, 7.74], [-2.87, 4.86, 7.98], [-5.0, 6.54, 8.17], [-2.88, 7.19, 8.07], [5.66, 10.68, 8.63], [3.52, 11.53, 8.77], [-1.74, 3.18, 8.82], [-3.87, 7.98, 9.35], [-1.76, 8.86, 9.5], [4.6, 9.7, 9.57], [-2.8, 3.98, 9.97], [-0.67, 4.66, 10.04], [-2.79, 6.28, 10.22], [-4.91, 6.95, 10.3], [3.56, 10.44, 10.73], [-1.7, 2.07, 10.83], [3.56, 12.16, 10.92], [-1.71, 7.75, 11.47], [-3.82, 8.61, 11.56], [6.76, 9.46, 11.66], [-0.64, 3.74, 12.06], [-2.75, 4.41, 12.14], [-4.86, 6.04, 12.32], [-2.75, 6.71, 12.39], [5.73, 10.19, 12.82], [3.62, 11.05, 12.92], [-1.66, 2.68, 13.01], [-3.78, 7.53, 13.56], [-1.66, 8.39, 13.68], [-3.79, 9.23, 13.79], [-2.71, 3.47, 14.16], [-0.59, 4.15, 14.24], [-2.7, 5.8, 14.4], [-4.84, 6.5, 14.48], [3.68, 9.94, 15.02], [-1.59, 1.58, 14.94], [3.69, 11.65, 15.22], [-1.62, 7.28, 15.76], [-3.71, 8.11, 15.7], [-1.58, 8.99, 16.0], [-0.58, 3.19, 16.27], [-2.63, 3.99, 16.27], [-4.79, 5.54, 16.38], [-2.72, 6.19, 16.56], [2.64, 5.21, 29.45], [1.65, 8.51, 29.44], [3.54, 7.85, 26.75], [0.75, 5.88, 26.78], [2.64, 5.22, 23.98], [1.65, 8.51, 23.98], [3.69, 7.76, 21.15], [0.63, 5.81, 21.23], [2.5, 4.56, 18.85], [2.24, 7.87, 18.07], [4.44, 10.48, 29.45], [-3.94, 4.55, 29.44], [-2.05, 3.9, 26.75], [2.56, 11.15, 26.78], [4.44, 10.49, 23.98], [-3.94, 4.56, 23.98], [-2.15, 3.76, 21.42], [2.53, 11.05, 20.92], [4.39, 10.49, 17.75], [-4.23, 4.2, 18.69], [-1.15, 6.53, 29.45], [-2.14, 9.82, 29.44], [-0.24, 9.17, 26.75], [-3.03, 7.2, 26.78], [-1.14, 6.53, 23.98], [-2.13, 9.83, 23.98], [-0.25, 9.08, 21.03], [-3.1, 7.07, 21.26], [-1.21, 7.26, 18.51], [-2.64, 10.16, 17.84], [0.66, 11.8, 29.45], [-0.33, 15.1, 29.44], [1.56, 14.44, 26.75], [-1.23, 12.47, 26.78], [0.66, 11.8, 23.98], [-0.33, 15.1, 23.98], [1.57, 14.29, 21.5], [-1.13, 12.35, 21.13], [0.43, 10.78, 17.76], [-0.05, 14.51, 18.71], [-4.93, 7.85, 29.45], [-5.92, 11.14, 29.44], [-4.03, 10.49, 26.75], [-6.81, 8.51, 26.78], [-4.93, 7.85, 23.98], [-5.92, 11.15, 23.98], [-4.09, 10.4, 20.98], [-6.93, 8.44, 21.17], [-5.25, 7.68, 18.41], [-5.27, 10.82, 17.48], [-3.13, 13.12, 29.45], [5.43, 7.19, 29.44], [-2.22, 15.76, 26.75], [-5.01, 13.79, 26.78], [-3.12, 13.12, 23.98], [5.43, 7.19, 23.98], [-2.2, 15.69, 21.26], [-5.02, 13.71, 21.46], [-3.17, 13.39, 18.79], [-3.23, 16.86, 18.14], [-8.71, 9.16, 29.45], [-0.16, 3.24, 29.44], [1.74, 2.58, 26.75], [6.34, 9.83, 26.78], [-8.71, 9.17, 23.98], [-0.15, 3.24, 23.98], [1.72, 2.54, 21.26], [6.41, 9.78, 20.8], [-8.51, 10.33, 17.7], [-0.67, 3.75, 18.59]], "relaxed_positions_A": [[-4.96, 10.96, 6.55], [-2.93, 11.76, 6.79], [-4.97, 12.6, 6.75], [-2.86, 17.45, 7.3], [4.5, 9.15, 7.48], [-1.85, 9.9, 7.25], [-1.82, 13.49, 7.74], [-3.95, 14.08, 7.98], [3.47, 6.54, 8.17], [5.59, 7.19, 8.07], [-2.81, 10.68, 8.63], [-4.95, 11.53, 8.77], [-2.82, 12.41, 8.82], [4.6, 7.98, 9.35], [6.71, 8.86, 9.5], [-3.87, 9.7, 9.57], [-3.87, 13.21, 9.97], [-1.75, 13.88, 10.04], [-3.87, 15.5, 10.22], [3.55, 6.95, 10.3], [-4.9, 10.44, 10.73], [-2.78, 11.29, 10.83], [-4.91, 12.16, 10.92], [-2.78, 16.97, 11.47], [4.64, 8.61, 11.56], [-1.71, 9.46, 11.66], [-1.71, 12.97, 12.07], [-3.82, 13.63, 12.14], [3.6, 6.03, 12.32], [-3.83, 15.92, 12.39], [-2.74, 10.19, 12.84], [-4.86, 11.05, 12.92], [-2.74, 11.91, 13.02], [4.68, 7.5, 13.57], [-2.75, 17.59, 13.66], [4.67, 9.22, 13.79], [-3.8, 12.69, 14.15], [-1.66, 13.38, 14.24], [-3.79, 14.99, 14.41], [3.62, 6.46, 14.49], [-4.81, 9.96, 15.05], [-2.66, 10.82, 14.98], [-4.83, 11.66, 15.2], [-2.71, 16.5, 15.83], [4.71, 8.04, 15.67], [6.76, 8.96, 15.86], [-1.63, 12.52, 16.32], [-3.75, 13.16, 16.25], [3.7, 5.57, 16.46], [-3.76, 15.34, 16.57], [0.35, 1.73, 6.55], [-7.16, 11.76, 6.79], [0.34, 3.37, 6.75], [2.45, 8.23, 7.3], [0.26, 9.15, 7.48], [-6.08, 9.9, 7.25], [-6.06, 13.49, 7.74], [1.37, 4.86, 7.98], [-0.76, 6.54, 8.17], [1.36, 7.19, 8.07], [-7.05, 10.68, 8.63], [0.37, 2.31, 8.77], [2.49, 3.18, 8.82], [0.36, 7.98, 9.35], [2.48, 8.86, 9.5], [-8.11, 9.7, 9.57], [1.44, 3.98, 9.97], [3.56, 4.66, 10.04], [1.44, 6.28, 10.22], [-0.68, 6.95, 10.3], [0.41, 1.22, 10.73], [-7.02, 11.29, 10.83], [0.41, 2.93, 10.92], [2.53, 7.75, 11.47], [0.41, 8.61, 11.56], [-5.94, 9.46, 11.66], [-5.95, 12.97, 12.06], [1.49, 4.41, 12.14], [-0.63, 6.03, 12.32], [1.48, 6.7, 12.4], [-6.98, 10.19, 12.83], [0.45, 1.82, 12.92], [-6.98, 11.91, 13.02], [0.45, 7.51, 13.57], [2.57, 8.38, 13.68], [0.45, 9.23, 13.8], [1.51, 3.47, 14.17], [-5.9, 13.39, 14.21], [1.53, 5.77, 14.41], [-0.62, 6.47, 14.48], [0.5, 0.69, 15.0], [-6.92, 10.81, 14.96], [0.51, 2.39, 15.23], [2.58, 7.27, 15.76], [0.48, 8.05, 15.68], [2.56, 8.98, 15.96], [-5.91, 12.6, 16.24], [1.56, 3.93, 16.28], [-0.54, 5.48, 16.39], [1.54, 6.14, 16.61], [-0.73, 10.96, 6.55], [1.31, 11.76, 6.79], [-0.74, 12.6, 6.75], [-6.02, 8.23, 7.3], [-8.21, 9.15, 7.48], [2.39, 9.9, 7.25], [2.41, 13.49, 7.74], [0.29, 14.08, 7.98], [-1.84, 15.77, 8.17], [-7.11, 7.19, 8.07], [1.42, 10.68, 8.63], [-0.71, 11.53, 8.77], [1.42, 12.41, 8.82], [-8.11, 7.98, 9.35], [-5.99, 8.86, 9.5], [0.36, 9.7, 9.57], [0.36, 13.21, 9.97], [2.48, 13.88, 10.04], [0.36, 15.5, 10.22], [-1.76, 16.17, 10.3], [-0.67, 10.44, 10.73], [1.45, 11.29, 10.83], [-0.67, 12.16, 10.92], [-5.94, 7.75, 11.47], [-8.06, 8.61, 11.56], [2.53, 9.46, 11.66], [2.53, 12.97, 12.07], [0.42, 13.63, 12.15], [-1.71, 15.25, 12.32], [0.41, 15.92, 12.4], [1.5, 10.2, 12.84], [-0.62, 11.05, 12.93], [1.5, 11.91, 13.02], [-0.63, 16.72, 13.56], [-5.9, 8.39, 13.69], [-8.03, 9.21, 13.77], [0.45, 12.7, 14.17], [2.59, 13.39, 14.26], [0.45, 15.0, 14.42], [-1.7, 15.67, 14.5], [-0.55, 9.95, 15.07], [1.59, 10.82, 14.97], [-0.55, 11.67, 15.24], [-5.86, 7.31, 15.78], [-7.99, 8.04, 15.64], [-5.92, 9.01, 15.98], [2.61, 12.49, 16.36], [0.51, 13.26, 16.25], [-1.62, 14.78, 16.48], [0.45, 15.46, 16.59], [3.51, 10.96, 6.55], [-1.85, 2.53, 6.79], [3.5, 12.6, 6.75], [-1.78, 8.23, 7.3], [-3.97, 9.15, 7.48], [6.62, 9.9, 7.25], [-0.75, 4.26, 7.74], [-2.87, 4.86, 7.98], [-5.0, 6.54, 8.17], [-2.88, 7.19, 8.07], [5.66, 10.68, 8.63], [3.52, 11.53, 8.77], [-1.74, 3.18, 8.82], [-3.87, 7.98, 9.35], [-1.76, 8.86, 9.5], [4.6, 9.7, 9.57], [-2.8, 3.98, 9.97], [-0.67, 4.66, 10.04], [-2.79, 6.28, 10.22], [-4.91, 6.95, 10.3], [3.56, 10.44, 10.73], [-1.7, 2.07, 10.83], [3.56, 12.16, 10.92], [-1.71, 7.75, 11.47], [-3.82, 8.61, 11.56], [6.76, 9.46, 11.66], [-0.63, 3.75, 12.07], [-2.74, 4.41, 12.15], [-4.86, 6.04, 12.32], [-2.75, 6.7, 12.4], [5.72, 10.19, 12.83], [3.61, 11.05, 12.93], [-1.67, 2.68, 13.02], [-3.78, 7.52, 13.57], [-1.66, 8.38, 13.69], [-3.79, 9.24, 13.8], [-2.71, 3.47, 14.18], [-0.58, 4.15, 14.25], [-2.71, 5.78, 14.4], [-4.85, 6.49, 14.5], [3.67, 9.94, 15.04], [-1.59, 1.58, 14.96], [3.68, 11.66, 15.24], [-1.63, 7.27, 15.77], [-3.74, 8.09, 15.69], [-1.61, 8.97, 16.0], [-0.58, 3.2, 16.3], [-2.63, 3.99, 16.31], [-4.8, 5.53, 16.41], [-2.74, 6.16, 16.55], [2.6, 5.11, 29.61], [1.61, 8.4, 29.6], [3.5, 7.75, 26.91], [0.71, 5.77, 26.94], [2.6, 5.11, 24.14], [1.61, 8.41, 24.14], [3.46, 7.74, 21.35], [0.55, 5.77, 21.34], [2.52, 4.65, 18.91], [2.19, 7.85, 18.13], [4.4, 10.38, 29.61], [-3.98, 4.45, 29.6], [-2.09, 3.8, 26.91], [2.52, 11.05, 26.94], [4.4, 10.38, 24.14], [-3.98, 4.45, 24.14], [-2.12, 3.75, 21.49], [2.52, 11.09, 21.02], [4.26, 10.49, 17.82], [-4.2, 4.23, 18.74], [-1.19, 6.42, 29.61], [-2.18, 9.72, 29.6], [-0.28, 9.07, 26.91], [-3.07, 7.09, 26.94], [-1.18, 6.43, 24.14], [-2.17, 9.72, 24.14], [-0.27, 9.09, 21.23], [-3.09, 7.09, 21.43], [-1.33, 7.15, 18.55], [-2.86, 10.07, 17.78], [0.62, 11.7, 29.61], [-0.37, 14.99, 29.6], [1.52, 14.34, 26.91], [-1.27, 12.36, 26.94], [0.62, 11.7, 24.14], [-0.37, 15.0, 24.14], [1.58, 14.32, 21.58], [-1.11, 12.38, 21.31], [0.33, 10.77, 17.84], [0.01, 14.41, 18.75], [-4.97, 7.74, 29.61], [-5.96, 11.04, 29.6], [-4.07, 10.39, 26.91], [-6.85, 8.41, 26.94], [-4.97, 7.75, 24.14], [-5.96, 11.04, 24.14], [-4.06, 10.39, 21.06], [-6.88, 8.43, 21.39], [-5.36, 7.7, 18.48], [-5.56, 10.92, 17.73], [-3.17, 13.01, 29.61], [5.39, 7.08, 29.6], [-2.26, 15.66, 26.91], [-5.05, 13.68, 26.94], [-3.16, 13.02, 24.14], [5.39, 7.09, 24.14], [-2.16, 15.71, 21.29], [-5.01, 13.76, 21.56], [-3.1, 13.26, 18.82], [-4.2, 16.49, 18.54], [-8.75, 9.06, 29.61], [-0.2, 3.13, 29.6], [1.7, 2.48, 26.91], [6.3, 9.73, 26.94], [-8.75, 9.06, 24.14], [-0.19, 3.13, 24.14], [1.68, 2.44, 21.32], [6.21, 9.72, 20.96], [-8.77, 10.09, 17.81], [-0.66, 3.72, 18.61]], "largest_force_eV_per_A": 0.041}, "notes_on_the_results": {"warnings": ["The joined cell has rearranged, moving an atom of La in LaMg by 1.3 Å, and another search could end elsewhere."]}, "run_times": ["structure search with the learned potential PET-MAD and D3 (270 atoms): 657 s on 16 vCPUs (AMD EPYC).", "r²SCAN+rVV10 relaxation of a slab in our DFT code, 6 runs (200 to 270 atoms): 129 to 2,744 s each on 16 vCPUs (AMD EPYC).", "r²SCAN+rVV10 single point of a slab in our DFT code, 3 runs (270 atoms): 471 to 838 s each on 60 vCPUs (Intel Xeon).", "r²SCAN+rVV10 single point of a slab in our DFT code, 3 runs (200 atoms): 99 to 118 s each on 16 vCPUs (AMD EPYC).", "r²SCAN+rVV10 relaxation of a slab in our DFT code (70 atoms): 280 s on 16 vCPUs (AMD EPYC).", "r²SCAN+rVV10 single point of a slab in our DFT code (70 atoms): 550 s on 16 vCPUs (Intel Xeon)."]}